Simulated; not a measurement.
{"series": "XPS lines: the O vacancy in a stack of SiO₂ on 4H-SiC(1-100), by its depth at interface 2, 4H-SiC(1-100) under SiO₂", "what_changes": "its depth. The atom with the hole differs too, as each member says", "about": "These values are gathered from the members' own records, and the series may have further members that aren't given here. A pair of members is compared in the methods that have both. The methods disagree on it if two put it in opposite orders, each by more than any stated margin, and it's otherwise too close to tell if one is within that margin. Signs are counted likewise. A percentage is null where the mean size is within the margin. Agreement between methods doesn't show that they're right.", "quantities": [{"quantity": "the change that the defect makes in an atom's O 1s binding energy, in eV, with the defect in charge +2", "methods_and_checks": ["XPS binding energies by ΔSCF in VASP 6.6.1, with plane waves to 420 eV and PAW potentials, in the screened hybrid HSE06, the meta-GGA r²SCAN and the GGA PBEsol, each self-consistent. A binding energy is the total energy with one core electron taken from one atom, less the ground state's, with the atoms held. The valence electrons relax about the hole. The hole is spherical and has no spin, and the other core electrons are frozen, so there are no multiplets, spin–orbit splittings, satellites or widths. The structures were relaxed beforehand in our DFT code's HSE06. The runs have the one k-point (¼, ¼, ¼). The electron leaves the cell, and the hole's periodic images are removed by this study's own solution of Komsa and Pasquarello's model, with the layers' calculated optical permittivities. That leaves a lone hole at its nearest interface, with the thick layer on each side going on for ever, and with any layer of under 8.5 Å between them as it is. No layer has free carriers. The defect has the lowest form that a search found near its site, from starts that were built by rule or proposed by learned potentials. It's named as it was built, and its bonds show what it became. Only a few of the added and near atoms have a hole. Most near ones were picked for a bond to an added atom or for the largest change of their potential in our DFT code, so they aren't typical. Each charge has the spin that a search for lower electronic states found in our DFT code, and keeps it with the hole. Of the charges that stayed at the defect, those given are up to three that HSE06 has lowest as the Fermi level crosses the gap of 4H-SiC, with the one at its top, and the neutral one of a bare O vacancy. None under −4 was tried, and those over +4 only for some impurities and added protons. The defect's own images are removed by that model too, with static permittivities, and its cell is lined up with the clean stack at the far atoms. Each binding energy is calculated as a difference from the same line in a gas, and put on an absolute scale by the measured O 1s at 539.9 eV in H₂O (as given in Huang, J. Chem. Theory Comput., 20, 7990, 2024). A shift uses no measured value. The valence edge of 4H-SiC is its bulk's, at the layer's middle in the clean stack, in each functional's own bands, and a crystal's includes spin–orbit coupling. Its distance from this cell's last filled level is our DFT code's, with r²SCAN's for PBEsol. A measurement from the Fermi level is higher by that level's height over the edge. Against measurements, this study's HSE06 values (r²SCAN's at metals) were off on average by 0.32 eV (28.4%) in 55 shifts of atoms at interfaces or defects (with the right sign in 50 of the 51 of 0.3 eV or more), 0.33 eV (12.1%) in 16 shifts between layers (with the right sign in 16 of the 16 of 0.3 eV or more) and 0.42 eV (42% of a typical shift of 1 eV) in 38 lines counted from another element's or from a metal's Fermi level. Our marks are 25% with nine right signs in ten for each of the first two groups, and 0.5 eV for the third. By those, the first misses. Without GeO₂'s values, whose miss led us to change Ge's PAW file, the first group was 0.29 eV (26.6%) off, and the first misses. 49 more measured values have no calculated one. A measured peak's assignment to a bonding is itself often inferred, and some were measured on another shell, as Ga's and Ge's 3d. Of the shifts in the first two groups, O's 12 were 0.50 eV (32.1%) off. As a test of the frozen core, HSE06's shifts between gas molecules were set against all-electron ΔSCF in PySCF: O 1s was, on average over 15 shifts, 0.02 eV (1%) off. Each value is one atom's, in one small model, and atoms of one bonding differ by a few tenths of an eV in a glass. The core is frozen but for the hole."], "members": [{"member": "a vacancy of O (built at O199), 5.4 Å into the amorphous SiO₂ from interface 2: O214, 4.4 Å from the defect's centre, with bonds to three Si", "HSE06": 3.26, "r²SCAN": 3.2, "PBEsol": 3.05}, {"member": "a vacancy of O (built at O255), 4.6 Å into the amorphous SiO₂ from interface 2: O259, 4.8 Å from the defect's centre, with bonds to three Si", "note": "With the defect in charge +2, Si174 lies 1.5 Å from its own site in the clean stack; Si175 lies 2.3 Å from its own site in the clean stack. Going by the potential at this atom in our DFT code's HSE06, a cell of twice the area would add +0.11 eV to its line.", "HSE06": 2.98, "r²SCAN": 2.92, "PBEsol": 2.79}, {"member": "a vacancy of O (built at O258), 2.6 Å into the amorphous SiO₂ from interface 2: O201, 2.4 Å from the defect's centre, with bonds to two Si", "HSE06": 2.4}, {"member": "a vacancy of O (built at O232), 0.3 Å into the amorphous SiO₂ from interface 2: O234, 4.5 Å from the defect's centre, with bonds to two Si and one C", "HSE06": 2.64, "r²SCAN": 2.57}], "agreement": {"margin": 0.1, "all methods": {"on_each_member's_sign": {"agree": 3, "disagree": 0}, "on_each_pair's_order": {"agree": 3, "disagree": 0}}, "r²SCAN against HSE06": {"on_each_member's_sign": {"agree": 3, "disagree": 0}, "on_each_pair's_order": {"agree": 3, "disagree": 0}, "mean_difference": -0.0633, "mean_absolute_difference_as_percent_of_the_mean_size": 2.1, "mean_absolute_difference_in_changes_between_members_as_percent_of_their_mean_size": 1.6}, "PBEsol against HSE06": {"on_each_member's_sign": {"agree": 2, "disagree": 0}, "on_each_pair's_order": {"agree": 1, "disagree": 0}, "mean_difference": -0.2, "mean_absolute_difference_as_percent_of_the_mean_size": 6.4, "mean_absolute_difference_in_changes_between_members_as_percent_of_their_mean_size": 7.1}}}, {"quantity": "the change that the defect makes in an atom's O 1s binding energy, in eV, with the defect in charge 0", "methods_and_checks": ["XPS binding energies by ΔSCF in VASP 6.6.1, with plane waves to 420 eV and PAW potentials, in the screened hybrid HSE06, the meta-GGA r²SCAN and the GGA PBEsol, each self-consistent. A binding energy is the total energy with one core electron taken from one atom, less the ground state's, with the atoms held. The valence electrons relax about the hole. The hole is spherical and has no spin, and the other core electrons are frozen, so there are no multiplets, spin–orbit splittings, satellites or widths. The structures were relaxed beforehand in our DFT code's HSE06. The runs have the one k-point (¼, ¼, ¼). The electron leaves the cell, and the hole's periodic images are removed by this study's own solution of Komsa and Pasquarello's model, with the layers' calculated optical permittivities. That leaves a lone hole at its nearest interface, with the thick layer on each side going on for ever, and with any layer of under 8.5 Å between them as it is. No layer has free carriers. The defect has the lowest form that a search found near its site, from starts that were built by rule or proposed by learned potentials. It's named as it was built, and its bonds show what it became. Only a few of the added and near atoms have a hole. Most near ones were picked for a bond to an added atom or for the largest change of their potential in our DFT code, so they aren't typical. Each charge has the spin that a search for lower electronic states found in our DFT code, and keeps it with the hole. Of the charges that stayed at the defect, those given are up to three that HSE06 has lowest as the Fermi level crosses the gap of 4H-SiC, with the one at its top, and the neutral one of a bare O vacancy. None under −4 was tried, and those over +4 only for some impurities and added protons. The defect's own images are removed by that model too, with static permittivities, and its cell is lined up with the clean stack at the far atoms. Each binding energy is calculated as a difference from the same line in a gas, and put on an absolute scale by the measured O 1s at 539.9 eV in H₂O (as given in Huang, J. Chem. Theory Comput., 20, 7990, 2024). A shift uses no measured value. The valence edge of 4H-SiC is its bulk's, at the layer's middle in the clean stack, in each functional's own bands, and a crystal's includes spin–orbit coupling. Its distance from this cell's last filled level is our DFT code's, with r²SCAN's for PBEsol. A measurement from the Fermi level is higher by that level's height over the edge. Against measurements, this study's HSE06 values (r²SCAN's at metals) were off on average by 0.32 eV (28.4%) in 55 shifts of atoms at interfaces or defects (with the right sign in 50 of the 51 of 0.3 eV or more), 0.33 eV (12.1%) in 16 shifts between layers (with the right sign in 16 of the 16 of 0.3 eV or more) and 0.42 eV (42% of a typical shift of 1 eV) in 38 lines counted from another element's or from a metal's Fermi level. Our marks are 25% with nine right signs in ten for each of the first two groups, and 0.5 eV for the third. By those, the first misses. Without GeO₂'s values, whose miss led us to change Ge's PAW file, the first group was 0.29 eV (26.6%) off, and the first misses. 49 more measured values have no calculated one. A measured peak's assignment to a bonding is itself often inferred, and some were measured on another shell, as Ga's and Ge's 3d. Of the shifts in the first two groups, O's 12 were 0.50 eV (32.1%) off. As a test of the frozen core, HSE06's shifts between gas molecules were set against all-electron ΔSCF in PySCF: O 1s was, on average over 15 shifts, 0.02 eV (1%) off. Each value is one atom's, in one small model, and atoms of one bonding differ by a few tenths of an eV in a glass. The core is frozen but for the hole."], "members": [{"member": "a vacancy of O (built at O199), 5.4 Å into the amorphous SiO₂ from interface 2: O214, 4.8 Å from the defect's centre, with bonds to two Si", "HSE06": -0.06, "r²SCAN": -0.06, "PBEsol": -0.07}, {"member": "a vacancy of O (built at O255), 4.6 Å into the amorphous SiO₂ from interface 2: O259, 5.2 Å from the defect's centre, with bonds to two Si", "HSE06": -0.02, "r²SCAN": -0.01, "PBEsol": -0.02}, {"member": "a vacancy of O (built at O258), 2.6 Å into the amorphous SiO₂ from interface 2: O201, 2.2 Å from the defect's centre, with bonds to two Si", "HSE06": -0.21, "r²SCAN": -0.21, "PBEsol": -0.22}, {"member": "a vacancy of O (built at O232), 0.3 Å into the amorphous SiO₂ from interface 2: O234, 5.0 Å from the defect's centre, with bonds to one C and one Si", "HSE06": 0.03, "r²SCAN": 0.03, "PBEsol": 0.03}], "agreement": {"margin": 0.1, "all methods": {"on_each_member's_sign": {"agree": 1, "disagree": 0, "too_close_to_tell": 3}, "on_each_pair's_order": {"agree": 3, "disagree": 0, "too_close_to_tell": 3}}, "r²SCAN against HSE06": {"on_each_member's_sign": {"agree": 1, "disagree": 0, "too_close_to_tell": 3}, "on_each_pair's_order": {"agree": 3, "disagree": 0, "too_close_to_tell": 3}, "mean_difference": 0.0025, "mean_absolute_difference_as_percent_of_the_mean_size": null, "mean_absolute_difference_in_changes_between_members_as_percent_of_their_mean_size": 3.9}, "PBEsol against HSE06": {"on_each_member's_sign": {"agree": 1, "disagree": 0, "too_close_to_tell": 3}, "on_each_pair's_order": {"agree": 3, "disagree": 0, "too_close_to_tell": 3}, "mean_difference": -0.005, "mean_absolute_difference_as_percent_of_the_mean_size": null, "mean_absolute_difference_in_changes_between_members_as_percent_of_their_mean_size": 5.3}}}, {"quantity": "the change that the defect makes in an atom's Si 2p binding energy, in eV, with the defect in charge 0", "methods_and_checks": ["XPS binding energies by ΔSCF in VASP 6.6.1, with plane waves to 420 eV and PAW potentials, in the screened hybrid HSE06, the meta-GGA r²SCAN and the GGA PBEsol, each self-consistent. A binding energy is the total energy with one core electron taken from one atom, less the ground state's, with the atoms held. The valence electrons relax about the hole. The hole is spherical and has no spin, and the other core electrons are frozen, so there are no multiplets, spin–orbit splittings, satellites or widths. The structures were relaxed beforehand in our DFT code's HSE06. The runs have the one k-point (¼, ¼, ¼). The electron leaves the cell, and the hole's periodic images are removed by this study's own solution of Komsa and Pasquarello's model, with the layers' calculated optical permittivities. That leaves a lone hole at its nearest interface, with the thick layer on each side going on for ever, and with any layer of under 8.5 Å between them as it is. No layer has free carriers. The defect has the lowest form that a search found near its site, from starts that were built by rule or proposed by learned potentials. It's named as it was built, and its bonds show what it became. Only a few of the added and near atoms have a hole. Most near ones were picked for a bond to an added atom or for the largest change of their potential in our DFT code, so they aren't typical. Each charge has the spin that a search for lower electronic states found in our DFT code, and keeps it with the hole. Of the charges that stayed at the defect, those given are up to three that HSE06 has lowest as the Fermi level crosses the gap of 4H-SiC, with the one at its top, and the neutral one of a bare O vacancy. None under −4 was tried, and those over +4 only for some impurities and added protons. The defect's own images are removed by that model too, with static permittivities, and its cell is lined up with the clean stack at the far atoms. Each binding energy is calculated as a difference from the same line in a gas, and put on an absolute scale by the measured Si 2p at 107.3 eV in SiH₄ (as given in Ozaki, arXiv:1607.05544, 2016). A shift uses no measured value. The valence edge of 4H-SiC is its bulk's, at the layer's middle in the clean stack, in each functional's own bands, and a crystal's includes spin–orbit coupling. Its distance from this cell's last filled level is our DFT code's, with r²SCAN's for PBEsol. A measurement from the Fermi level is higher by that level's height over the edge. Against measurements, this study's HSE06 values (r²SCAN's at metals) were off on average by 0.32 eV (28.4%) in 55 shifts of atoms at interfaces or defects (with the right sign in 50 of the 51 of 0.3 eV or more), 0.33 eV (12.1%) in 16 shifts between layers (with the right sign in 16 of the 16 of 0.3 eV or more) and 0.42 eV (42% of a typical shift of 1 eV) in 38 lines counted from another element's or from a metal's Fermi level. Our marks are 25% with nine right signs in ten for each of the first two groups, and 0.5 eV for the third. By those, the first misses. Without GeO₂'s values, whose miss led us to change Ge's PAW file, the first group was 0.29 eV (26.6%) off, and the first misses. 49 more measured values have no calculated one. A measured peak's assignment to a bonding is itself often inferred, and some were measured on another shell, as Ga's and Ge's 3d. Of the shifts in the first two groups, Si's 36 were 0.20 eV (10.8%) off. As a test of the frozen core, HSE06's shifts between gas molecules were set against all-electron ΔSCF in PySCF: Si 2p was, on average over 5 shifts, 0.26 eV (12%) too large. Each value is one atom's, in one small model, and atoms of one bonding differ by a few tenths of an eV in a glass. The core is frozen but for the hole."], "members": [{"member": "a vacancy of O (built at O199), 5.4 Å into the amorphous SiO₂ from interface 2: Si174, 1.3 Å from the defect's centre, with bonds to three O and one Si", "HSE06": -0.74, "r²SCAN": -0.79, "PBEsol": -0.7}, {"member": "a vacancy of O (built at O199), 5.4 Å into the amorphous SiO₂ from interface 2: Si183, 1.4 Å from the defect's centre, with bonds to three O and one Si", "HSE06": -0.64, "r²SCAN": -0.69, "PBEsol": -0.6}, {"member": "a vacancy of O (built at O255), 4.6 Å into the amorphous SiO₂ from interface 2: Si174, 1.5 Å from the defect's centre, with bonds to three O", "HSE06": -0.94, "r²SCAN": -1.01, "PBEsol": -0.94}, {"member": "a vacancy of O (built at O255), 4.6 Å into the amorphous SiO₂ from interface 2: Si175, 1.5 Å from the defect's centre, with bonds to three O", "HSE06": -0.85, "r²SCAN": -0.91, "PBEsol": -0.8}, {"member": "a vacancy of O (built at O258), 2.6 Å into the amorphous SiO₂ from interface 2: Si175, 1.2 Å from the defect's centre, with bonds to three O and one Si", "HSE06": -0.74, "r²SCAN": -0.8, "PBEsol": -0.71}, {"member": "a vacancy of O (built at O258), 2.6 Å into the amorphous SiO₂ from interface 2: Si182, 1.4 Å from the defect's centre, with bonds to two O, one C and one Si", "HSE06": -0.47, "r²SCAN": -0.53, "PBEsol": -0.43}, {"member": "a vacancy of O (built at O232), 0.3 Å into the amorphous SiO₂ from interface 2: Si14, 1.5 Å from the defect's centre, with bonds to three C and one Si", "HSE06": -0.57, "r²SCAN": -0.62, "PBEsol": -0.52}, {"member": "a vacancy of O (built at O232), 0.3 Å into the amorphous SiO₂ from interface 2: Si196, 1.5 Å from the defect's centre, with bonds to two O, one C and one Si", "HSE06": -0.72, "r²SCAN": -0.77, "PBEsol": -0.69}], "agreement": {"margin": 0.1, "all methods": {"on_each_member's_sign": {"agree": 8, "disagree": 0}, "on_each_pair's_order": {"agree": 17, "disagree": 0, "too_close_to_tell": 11}}, "r²SCAN against HSE06": {"on_each_member's_sign": {"agree": 8, "disagree": 0}, "on_each_pair's_order": {"agree": 19, "disagree": 0, "too_close_to_tell": 9}, "mean_difference": -0.0563, "mean_absolute_difference_as_percent_of_the_mean_size": 7.9, "mean_absolute_difference_in_changes_between_members_as_percent_of_their_mean_size": 4.6}, "PBEsol against HSE06": {"on_each_member's_sign": {"agree": 8, "disagree": 0}, "on_each_pair's_order": {"agree": 17, "disagree": 0, "too_close_to_tell": 11}, "mean_difference": 0.035, "mean_absolute_difference_as_percent_of_the_mean_size": 4.9, "mean_absolute_difference_in_changes_between_members_as_percent_of_their_mean_size": 9.6}}}, {"quantity": "the change that the defect makes in an atom's Si 2p binding energy, in eV, with the defect in charge +2", "methods_and_checks": ["XPS binding energies by ΔSCF in VASP 6.6.1, with plane waves to 420 eV and PAW potentials, in the screened hybrid HSE06, the meta-GGA r²SCAN and the GGA PBEsol, each self-consistent. A binding energy is the total energy with one core electron taken from one atom, less the ground state's, with the atoms held. The valence electrons relax about the hole. The hole is spherical and has no spin, and the other core electrons are frozen, so there are no multiplets, spin–orbit splittings, satellites or widths. The structures were relaxed beforehand in our DFT code's HSE06. The runs have the one k-point (¼, ¼, ¼). The electron leaves the cell, and the hole's periodic images are removed by this study's own solution of Komsa and Pasquarello's model, with the layers' calculated optical permittivities. That leaves a lone hole at its nearest interface, with the thick layer on each side going on for ever, and with any layer of under 8.5 Å between them as it is. No layer has free carriers. The defect has the lowest form that a search found near its site, from starts that were built by rule or proposed by learned potentials. It's named as it was built, and its bonds show what it became. Only a few of the added and near atoms have a hole. Most near ones were picked for a bond to an added atom or for the largest change of their potential in our DFT code, so they aren't typical. Each charge has the spin that a search for lower electronic states found in our DFT code, and keeps it with the hole. Of the charges that stayed at the defect, those given are up to three that HSE06 has lowest as the Fermi level crosses the gap of 4H-SiC, with the one at its top, and the neutral one of a bare O vacancy. None under −4 was tried, and those over +4 only for some impurities and added protons. The defect's own images are removed by that model too, with static permittivities, and its cell is lined up with the clean stack at the far atoms. Each binding energy is calculated as a difference from the same line in a gas, and put on an absolute scale by the measured Si 2p at 107.3 eV in SiH₄ (as given in Ozaki, arXiv:1607.05544, 2016). A shift uses no measured value. The valence edge of 4H-SiC is its bulk's, at the layer's middle in the clean stack, in each functional's own bands, and a crystal's includes spin–orbit coupling. Its distance from this cell's last filled level is our DFT code's, with r²SCAN's for PBEsol. A measurement from the Fermi level is higher by that level's height over the edge. Against measurements, this study's HSE06 values (r²SCAN's at metals) were off on average by 0.32 eV (28.4%) in 55 shifts of atoms at interfaces or defects (with the right sign in 50 of the 51 of 0.3 eV or more), 0.33 eV (12.1%) in 16 shifts between layers (with the right sign in 16 of the 16 of 0.3 eV or more) and 0.42 eV (42% of a typical shift of 1 eV) in 38 lines counted from another element's or from a metal's Fermi level. Our marks are 25% with nine right signs in ten for each of the first two groups, and 0.5 eV for the third. By those, the first misses. Without GeO₂'s values, whose miss led us to change Ge's PAW file, the first group was 0.29 eV (26.6%) off, and the first misses. 49 more measured values have no calculated one. A measured peak's assignment to a bonding is itself often inferred, and some were measured on another shell, as Ga's and Ge's 3d. Of the shifts in the first two groups, Si's 36 were 0.20 eV (10.8%) off. As a test of the frozen core, HSE06's shifts between gas molecules were set against all-electron ΔSCF in PySCF: Si 2p was, on average over 5 shifts, 0.26 eV (12%) too large. Each value is one atom's, in one small model, and atoms of one bonding differ by a few tenths of an eV in a glass. The core is frozen but for the hole."], "members": [{"member": "a vacancy of O (built at O199), 5.4 Å into the amorphous SiO₂ from interface 2: Si183, 2.6 Å from the defect's centre, with bonds to four O", "HSE06": 2.32, "r²SCAN": 2.24, "PBEsol": 2.14}, {"member": "a vacancy of O (built at O255), 4.6 Å into the amorphous SiO₂ from interface 2: Si174, 3.2 Å from the defect's centre, with bonds to four O", "note": "With the defect in charge +2, Si174 lies 1.5 Å from its own site in the clean stack; Si175 lies 2.3 Å from its own site in the clean stack. Going by the potential at this atom in our DFT code's HSE06, a cell of twice the area would add +0.19 eV to its line.", "HSE06": 1.58, "r²SCAN": 1.56, "PBEsol": 1.49}, {"member": "a vacancy of O (built at O255), 4.6 Å into the amorphous SiO₂ from interface 2: Si175, 3.9 Å from the defect's centre, with bonds to four O", "note": "With the defect in charge +2, Si174 lies 1.5 Å from its own site in the clean stack; Si175 lies 2.3 Å from its own site in the clean stack. Going by the potential at this atom in our DFT code's HSE06, a cell of twice the area would add +0.14 eV to its line.", "HSE06": 1.09, "r²SCAN": 1.06, "PBEsol": 0.97}, {"member": "a vacancy of O (built at O232), 0.3 Å into the amorphous SiO₂ from interface 2: Si196, 2.7 Å from the defect's centre, with bonds to three O and one C", "HSE06": 1.93, "r²SCAN": 1.82, "PBEsol": 1.69}], "agreement": {"margin": 0.1, "all methods": {"on_each_member's_sign": {"agree": 4, "disagree": 0}, "on_each_pair's_order": {"agree": 6, "disagree": 0}}, "r²SCAN against HSE06": {"on_each_member's_sign": {"agree": 4, "disagree": 0}, "on_each_pair's_order": {"agree": 6, "disagree": 0}, "mean_difference": -0.06, "mean_absolute_difference_as_percent_of_the_mean_size": 3.5, "mean_absolute_difference_in_changes_between_members_as_percent_of_their_mean_size": 7.9}, "PBEsol against HSE06": {"on_each_member's_sign": {"agree": 4, "disagree": 0}, "on_each_pair's_order": {"agree": 6, "disagree": 0}, "mean_difference": -0.157, "mean_absolute_difference_as_percent_of_the_mean_size": 9.1, "mean_absolute_difference_in_changes_between_members_as_percent_of_their_mean_size": 12.6}}}]}